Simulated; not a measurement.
{"compound": "HfSn(OtBu)6", "formula": "C24H54HfO6Sn", "g_per_mol": 735.9, "ligands_with_charges_guessed_from_their_bond_lengths": {"OtBu": "CC(C)(C)[O-], bound 3 by 1 O, 3 by 1 O to 2 metal atoms"}, "crystal": "The start is a measured structure (at 173 K, Edmond Y. Njua et al., 2010, doi:10.1021/ic9019537; COD 4314955). As it's used here, it's in P3 and is made of molecules, with 3 C24H54HfO6Sn in a primitive cell.", "method": "Plane-wave PAW DFT in VASP 6.6.1, at 520 eV, without spin–orbit coupling. rev-vdW-DF2 relaxed the crystal, with its cell and in its starting symmetry unless a mode at Γ proved clearly unstable, and the free molecule. r²SCAN-D4, r²SCAN+rVV10 and, in all but the dearest crystals, PBE0-D4 are single points on those structures. The compound is taken to stay this crystal and to evaporate whole: melting, other crystal forms, the loss of a ligand and decomposition weren't calculated, so a value doesn't show that it can be sublimed. Each molecule is in a cube that keeps it over 9 Å from its images, with a dipole correction. The crystal's k-mesh is 2×1×1 for its energies, in a primitive cell of 9.2×16.9×16.9 Å, and repeats over at least 10.5 Å for its relaxation. PBE0's exact exchange is cut off at 7 Å in both phases. No larger or smaller molecule was tried in the vapour. Its vibrations weren't calculated, so it has no vapour pressure, and the crystal's stability is untested.", "known_errors": ["In a check against measurements, rev-vdW-DF2 met our marks for enthalpies and temperatures, but missed our mark for changes between like compounds. They're mostly halides, carbonyls, cyclopentadienyls and β-diketonates, with no amide or alkoxide. Some vibrations, single points and gases' shapes were redone after its first scores.", "On 69 measured crystals the enthalpy's mean error was 13% in rev-vdW-DF2, 13% in r²SCAN-D4, 19% in r²SCAN+rVV10 and 11% in PBE0-D4, with biases of +8%, +3%, +17% and +3%. Part of that is the measurements', as two of one compound differ by 13% on average, in the 39 that have several. In rev-vdW-DF2 the change between 92 like pairs was off by 14 kJ/mol (81% of its mean size), with the right sign in 40 of the 53 changes of 10 kJ/mol or more.", "On 29, the kelvins at which a measured pressure is reached were off by 8%, 12%, 8% and 12%, in that order of methods, and the pressures by a mean 1.0, 1.6, 1.0 and 1.7 powers of ten. For the 16 metal-organics, hypothetical packings included, log10 of the calculated pressure over the measured one averaged +1.2, +1.9, +0.1 and +2.4, and 9 M(acac)3's entropies of sublimation were 12 to 20% too high, which r²SCAN+rVV10's high enthalpies offset.", "Hypothetical packings were off by 24% in 25 enthalpies and 15% in 6 temperatures, in rev-vdW-DF2. The worst temperature, ZrBr4's, was off by -44%.", "A second DFT program, our DFT code, repeated 44 early crystals' static energies on the same structures. It differed by a mean 1.5% in r²SCAN+rVV10, but was always lower in rev-vdW-DF2: by 4 to 7% for compounds with carbon, and by up to 18% for halides.", "In small crystals, 680 eV (six tested) or finer grids (five) moved the static energies by 0.6% at most. Another 3 Å on the least vacuum and the mesh's least repeat (eleven) moved them by up to 0.3%, or 2% in SbI3. A larger cell for the vibrations moved six crystals' entropies by up to 1.6%, and their lowest optical modes by up to 7%, but in 39 whose first cell had forces of over 0.04 eV/Å it moved the entropy by up to 6%, and in 17 of those a low mode by 10 to 58%. ", "For a random 30 early molecules of over 35 atoms, a longer search of the gas's shapes, from another seed, gained at most 0.6 kJ/mol (0.3% of the static energy). "], "spin": {"net_unpaired_electrons": "0", "about": "No other spin of the crystal's own molecule was calculated."}, "sublimation": [{"change": "HfSn(OtBu)6, crystal → HfSn(OtBu)6, gas", "static_energy_kJ_per_mol": {"rev-vdW-DF2": 138.7, "r²SCAN-D4": 115.7, "r²SCAN+rVV10": 139.6, "PBE0-D4": 114.9, "range": "24.7 kJ/mol, 19% of their mean size"}, "enthalpy_at_298_K_kJ_per_mol_guessed_as_2RT_less": {"rev-vdW-DF2": 133.8, "r²SCAN-D4": 110.7, "r²SCAN+rVV10": 134.7, "PBE0-D4": 109.9, "range": "24.8 kJ/mol, 20% of their mean size"}}], "parts_of_the_first_static_energy_kJ_per_mol": {"parting_the_rigid_molecules_in_rev-vdW-DF2": 146.4, "their_relaxing_in_the_gas_in_rev-vdW-DF2": -7.7, "the_D4_term_of_r²SCAN-D4": 90.9, "the_D4_term_of_PBE0-D4": 138.5}, "in_rev-vdW-DF2": {"mean_bonds_Å": {"measured": {"Hf–O": 2.076, "Sn–O": 2.105, "Hf to Sn (bridged, and perhaps no bond)": 3.148}, "relaxed_crystal": {"Hf–O": 2.121, "Sn–O": 2.127, "Hf to Sn (bridged, and perhaps no bond)": 3.219}, "gas": {"Hf–O": 2.125, "Sn–O": 2.125, "Hf to Sn (bridged, and perhaps no bond)": 3.214}}, "crystal": {"density_g_per_cm3": 1.604, "short_contacts_between_molecules_Å": {"H···H": 2.13, "C···H": 2.82, "C···C": 3.62, "Sn···C": 4.31}, "space_group": "P3", "hall_symbol": "P 3", "cell_Å_and_degrees": [16.893, 16.893, 9.246, 90.0, 90.0, 120.0], "fractional_sites": "Hf 0.0000 0.0000 0.3003; Hf 0.6667 0.3333 0.7882; Hf 0.3333 0.6667 0.2528; Sn 0.0000 0.0000 0.6497; Sn 0.6667 0.3333 0.4417; Sn 0.3333 0.6667 0.9042; O 0.9641 0.0791 0.2015; O 0.0772 0.0977 0.4880; O 0.7792 0.4204 0.8856; O 0.7476 0.3176 0.6038; O 0.3630 0.5829 0.3518; O 0.4288 0.6802 0.0657; C 0.9146 0.1902 0.1990; C 0.0018 0.1751 0.9909; C 0.8415 0.0521 0.0373; C 0.1667 0.2441 0.3775; C 0.0400 0.2155 0.5512; C 0.1832 0.2212 0.6416; C 0.9309 0.1234 0.1093; C 0.1162 0.1946 0.5148; C 0.9407 0.5266 0.8706; C 0.8760 0.3969 0.0503; C 0.8468 0.5272 0.0809; C 0.8398 0.2605 0.7113; C 0.8682 0.3223 0.4590; C 0.7259 0.1722 0.5160; C 0.8596 0.4670 0.9701; C 0.7947 0.2677 0.5723; C 0.4092 0.4692 0.3527; C 0.4854 0.6070 0.5148; C 0.3245 0.4871 0.5625; C 0.5740 0.7281 0.1764; C 0.5489 0.6874 0.9136; C 0.5543 0.8311 0.0013; C 0.3952 0.5373 0.4431; C 0.5265 0.7323 0.0389; H 0.9787 0.2421 0.2496; H 0.8643 0.1531 0.2850; H 0.8884 0.2257 0.1312; H 0.0684 0.2240 0.0385; H 0.9793 0.2129 0.9205; H 0.0109 0.1263 0.9239; H 0.7869 0.0165 0.1176; H 0.8183 0.0849 0.9578; H 0.8527 0.0013 0.9808; H 0.2228 0.2303 0.3559; H 0.1196 0.2197 0.2847; H 0.1956 0.3183 0.3886; H 0.9876 0.1885 0.4659; H 0.0673 0.2898 0.5623; H 0.0069 0.1832 0.6547; H 0.2360 0.2030 0.6179; H 0.2171 0.2952 0.6631; H 0.1474 0.1856 0.7415; H 0.9316 0.5805 0.8196; H 0.9462 0.4845 0.7844; H 0.0052 0.5599 0.9320; H 0.8881 0.3542 0.9740; H 0.8151 0.3519 0.1151; H 0.9354 0.4311 0.1233; H 0.7902 0.4841 0.1547; H 0.9094 0.5676 0.1454; H 0.8300 0.5746 0.0259; H 0.8930 0.3289 0.7467; H 0.7886 0.2292 0.7978; H 0.8722 0.2187 0.6924; H 0.8374 0.3243 0.3548; H 0.9116 0.2919 0.4391; H 0.9118 0.3930 0.4971; H 0.6951 0.1766 0.4130; H 0.7592 0.1315 0.4951; H 0.6707 0.1361 0.5954; H 0.3442 0.4165 0.3055; H 0.4575 0.5053 0.2637; H 0.4372 0.4348 0.4194; H 0.4760 0.6592 0.5706; H 0.5404 0.6412 0.4349; H 0.5068 0.5731 0.5951; H 0.3179 0.5371 0.6306; H 0.2571 0.4399 0.5160; H 0.3458 0.4478 0.6318; H 0.5554 0.6569 0.1991; H 0.5528 0.7544 0.2687; H 0.6487 0.7691 0.1644; H 0.5263 0.6155 0.9391; H 0.6231 0.7235 0.8925; H 0.5148 0.6895 0.8131; H 0.5315 0.8605 0.0868; H 0.6291 0.8737 0.9886; H 0.5227 0.8341 0.8984"}, "gas": {"HfSn(OtBu)6": {"search": "The learned potential OrbMol-v2 relaxed 72 shaken starts, with any groups turned, and no other isomer tried. DFT relaxed the shape that it has in the crystal's start, and the potential's lowest. The second ended lower, by 1.0 kJ/mol.", "ligand_atoms_at_bonding_distance": "Sn has 3 O; Hf has 6 O", "dipole_D": 1.83, "structure_Å": "Hf -0.059 -0.101 0.528; Sn 0.291 0.499 -2.610; O -1.663 -1.050 1.098; O 1.305 -1.183 1.403; O -0.115 1.422 1.742; O 0.075 -1.269 -1.449; O 1.463 0.893 -0.881; O -1.151 1.039 -1.145; C -2.964 -3.081 1.002; C -2.000 -2.249 3.159; C -3.877 -0.995 2.054; C 3.619 -1.396 2.058; C 1.783 -1.310 3.760; C 2.021 -3.318 2.268; C -0.999 1.476 3.982; C 1.002 2.851 3.333; C -1.268 3.427 2.434; C 0.313 -2.825 -3.295; C 2.216 -2.407 -1.699; C 0.131 -3.610 -0.932; C 1.439 3.324 -0.691; C 3.178 1.898 0.460; C 3.209 2.129 -2.026; C -2.632 2.221 -2.660; C -3.181 -0.104 -1.861; C -3.228 1.852 -0.263; C -2.611 -1.830 1.816; C 2.167 -1.793 2.356; C -0.340 2.280 2.855; C 0.696 -2.522 -1.843; C 2.311 2.069 -0.786; C -2.548 1.239 -1.486; H -2.080 -3.724 0.885; H -3.327 -2.802 0.001; H -3.751 -3.662 1.507; H -1.081 -2.829 2.987; H -2.703 -2.873 3.733; H -1.746 -1.363 3.759; H -3.632 -0.069 2.595; H -4.349 -0.725 1.098; H -4.608 -1.562 2.652; H 4.311 -1.916 2.740; H 3.754 -0.313 2.187; H 3.888 -1.660 1.023; H 1.868 -0.214 3.815; H 2.447 -1.750 4.522; H 0.746 -1.592 3.994; H 2.336 -3.682 1.278; H 2.644 -3.811 3.031; H 0.974 -3.615 2.431; H -0.345 0.653 4.301; H -1.951 1.050 3.631; H -1.205 2.118 4.854; H 1.696 2.037 3.592; H 0.859 3.481 4.225; H 1.464 3.467 2.547; H -1.396 4.144 3.261; H -0.851 3.966 1.570; H -2.257 3.038 2.157; H -0.782 -2.827 -3.408; H 0.737 -2.079 -3.989; H 0.697 -3.812 -3.598; H 2.471 -2.108 -0.673; H 2.617 -1.644 -2.387; H 2.707 -3.366 -1.932; H -0.949 -3.718 -1.106; H 0.620 -4.577 -1.132; H 0.292 -3.344 0.121; H 0.743 3.229 0.154; H 2.059 4.224 -0.554; H 0.844 3.456 -1.611; H 2.546 1.731 1.342; H 3.796 2.795 0.630; H 3.843 1.032 0.336; H 2.620 2.290 -2.944; H 3.926 2.961 -1.944; H 3.776 1.190 -2.132; H -3.683 2.461 -2.888; H -2.107 3.156 -2.412; H -2.185 1.796 -3.574; H -2.707 -0.520 -2.766; H -4.258 0.011 -2.064; H -3.040 -0.823 -1.042; H -4.311 1.961 -0.434; H -3.070 1.215 0.617; H -2.802 2.845 -0.059"}}}, "run_times": ["r²SCAN single point on a molecule, to choose its spin, in VASP (86 atoms): 64 s on 32 vCPUs (AMD EPYC).", "rev-vdW-DF2 relaxation of a crystal and its cell in VASP (258 atoms): 7,299 s on 32 vCPUs (AMD EPYC).", "single points on a crystal, up to r²SCAN+rVV10, in VASP (258 atoms): 892 s on 32 vCPUs (AMD EPYC).", "single points on a crystal, up to PBE0, in VASP (258 atoms): 4,198 s on 32 vCPUs (AMD EPYC).", "rev-vdW-DF2 single point on a molecule in its crystal's shape, in VASP, 3 runs (86 atoms): 128 to 322 s each on 32 vCPUs (AMD EPYC, Intel Xeon).", "a search of a molecule's shapes, with the learned potential OrbMol-v2 (86 atoms): 732 s on 8 vCPUs (AMD EPYC).", "rev-vdW-DF2 relaxation of a molecule in VASP, 2 runs (86 atoms): 583 to 2,158 s each on 32 vCPUs (AMD EPYC).", "single points on a molecule, up to r²SCAN+rVV10, in VASP (86 atoms): 674 s on 32 vCPUs (AMD EPYC).", "single points on a molecule, up to PBE0, in VASP (86 atoms): 1,385 s on 32 vCPUs (Intel Xeon)."]}